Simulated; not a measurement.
{"formula": "SbSe2", "space_group": "C2/m", "property": "point defect", "of": {"defect": "Br on Se's site", "site": ["Se", "4i", 0.3463, 0, 0.3961]}, "method": {"name": "HSE06 supercell at one k-point, with the atoms held where r²SCAN+rVV10 left them after a search in PBEsol, and corrected for its size", "program": "VASP 6.6.1, with our DFT code for the band gap and the permittivities, and pydefect 0.10.1 for the correction"}, "notes": ["Only the nearest neighbours are listed, so longer bonds may be left out.", "The remaining notes are on the crystal's structure and ground state.", "Without spin–orbit coupling, a narrow gap in r²SCAN+rVV10 of a compound of Sb, Te, Hg or Tl can be too wide as well as too narrow."], "caution": "Some of these results are doubtful; see the notes after them.", "values": {"host_band_gap_eV": 1.21, "stable_charges": [1, -1], "further_charges_may_be_stable": true, "transition_levels": [{"charges": "+1/-1", "above_valence_band_eV": 1.16, "below_conduction_band_eV": 0.05}]}, "structure": {"cell": {"a": 11.287, "b": 4.031, "c": 7.951, "beta": 109.73}, "sites": [["Sb", "4i", 0.1056, 0, 0.3264], ["Se", "4i", 0.3463, 0, 0.3961], ["Se", "4i", 0.389, 0, 0.927]], "relaxed_in": "r²SCAN+rVV10", "starting_structure": "a calculated one from the Alexandria database"}, "ground_state": {"method": "r²SCAN+rVV10", "program": "our DFT code", "energy_above_hull_meV_per_atom": 10, "magnetic_order": "none"}, "notes_on_the_results": {"notes": ["Charges from +1 to −1 were calculated, in a supercell of 48 atoms whose images lie 11.3 Å apart. There, at one mean-value k-point, away from Γ, VASP relaxed twelve defect structures with PBEsol, and then, with r²SCAN+rVV10, the best at each charge that the defect held. A relaxation stops, often at its first step in the second functional, once it is predicted to gain under 4 meV more in the first or 8 meV in the second, and that gain is counted. One that runs out of steps may have up to 50 meV left. The size correction (after Kumagai and Oba) uses a static permittivity of 9 to over 200 by axis. Of two sites it is on the one that is lowest at a charge of +1, by 0.24 eV in PBEsol. Its other charges were started only there, and on another site its levels may differ.", "VASP then ran HSE06 on three of the defect's structures and on the perfect cell, with the atoms held. Those are the states that were stable in r²SCAN or might become so, and the hybrid hasn't tested any other charge. The valence-band top is the perfect cell's highest level, moved by r²SCAN's step from its k-point to the true top, and the gap of 1.2 eV is HSE06's by our DFT code. These values leave out spin–orbit coupling, which narrows the ground state's gap by 0.07 eV.", "As the Fermi level rises through the gap, the defect's charge goes from +1 to −1. (+1/−1) lies 1.16 eV above the valence-band top and 0.05 eV below the conduction-band bottom. It takes more than one electron at once, but there the charge 0 lies 0.05 eV higher by a hydrogen-like estimate, so near that a negative U isn't shown.", "Counting from the valence-band top, the study from r²SCAN+rVV10's energies, in the same gap, has (+1/−1) at 1.14 eV.", "At a charge of +1, it has 3 Sb at 2.69 to 3.22 Å, where Se had 3 Sb at 2.58 to 2.90 Å. At a charge of −1, it has 5 Sb at 3.02 to 3.67 Å and 2 Se at 3.28 to 3.56 Å, where Se had 5 Sb at 2.58 to 3.75 Å and 2 Se at 3.30 to 3.62 Å, and one Sb atom has moved 0.7 Å off its site.", "The level (+1/−1) lies so near the conduction-band bottom that the charge −1 may not be stable.", "The remaining notes are on the crystal's structure and ground state.", "The crystal lies 10 meV per atom above another structure of this formula, one built by analogy with a form of BiSe₂, in space group C2/m too but with its atoms arranged differently."], "on_the_method": {"known_error": "Twenty donors' levels were 0.13 eV from measured ones on average, but the eight deeper than 0.1 eV were 0.3 off and the worst 1.2."}}, "run_times": {"this_property": ["Our DFT code, r²SCAN single point, 2 runs (6 atoms): 6 s (60 k-points) and 11 s (240 k-points) on 4 vCPUs (AMD EPYC).", "Our DFT code, r²SCAN single point with band energies, 5 runs (6 atoms, 60 k-points): from 6 s (bands at 11 k-points) to 11 s (bands at 114 k-points) on 4 vCPUs (AMD EPYC), summing to 42 s.", "Our DFT code, HSE06 single point with band energies (6 atoms, 108 k-points, bands at 7 k-points): 2.0 min on 16 vCPUs (AMD EPYC).", "Our DFT code, r²SCAN single point with band energies (6 atoms, 144 k-points, bands at 4 k-points): 7 s on 4 vCPUs (AMD EPYC).", "Our DFT code, r²SCAN DFPT Γ-point phonons, permittivity and Born charges with their ground state (6 atoms, 144 k-points, 450-point k-mesh for the density and further k-points of its own for the field's response): 95 s on 16 vCPUs (AMD EPYC).", "Our DFT code, r²SCAN DFPT Γ-point phonons with their ground state (6 atoms, 576 k-points): 47 s on 16 vCPUs (AMD EPYC).", "pydefect, finite-size charge corrections, 14 runs: 3 to 4 s each on 4 vCPUs, summing to 48 s.", "Its runs, timed or not, include those on the perfect crystal, and the semilocal search for the defect's structures."]}}